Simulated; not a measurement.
{"title": "Cd dissolved in Ag", "series": ["Cd in elemental metals, on the host's site", "Guests in Ag, on the host's site"], "method": "Plane-wave PAW DFT in our DFT code, in a neutral periodic cell of the ideal crystal, of fixed size, at 0 K, with no zero-point energy or spin–orbit coupling. The learned potential PET-MAD-S 1.6 proposed starting structures, and gives none of the values. r²SCAN relaxed them with quicker settings: a 2×2×2 k-mesh, a smearing of 0.2 eV, coarser grids, larger cores for a host's late metals, and plane waves that fade out around 390 eV. r²SCAN's energies are single points at those structures, on a 6×6×6 mesh (interpolated from a coarser one) with that cutoff at 450 eV and a search for lower electronic and magnetic states, and are extrapolated from a smearing of 0.1 eV to none. PBEsol, RPBE and optB86b-vdW gave single points on the coarse mesh, with spin only where r²SCAN has moments and with those structures stretched to each one's own lattice, and take r²SCAN's correction for the mesh.", "definitions": "A solution energy is that of putting one guest atom in the crystal, and is positive where that costs energy. The guest comes from hexagonal close-packed Cd. A removed host atom joins the host. A relaxation volume is by how much the defect would swell a free crystal, from the cell's pressure. The strain energy is roughly what that swelling would take off the solution energy, and hasn't been taken off. A route's highest saddle includes the making of any vacancy, and so is its activation energy in equilibrium, along its easiest direction. Routes and sites that aren't listed aren't compared, and may be lower.", "known_errors": "These solution energies haven't been checked against measurements. In metals, solutes' activation energies by vacancies were on average 6% off the measured ones, and their differences 74%. That misses our mark for the differences. In tests, a final mesh 1.6 times as dense moved 9 solution energies by 0.03 eV on average (0.9% of their size, and 0.06 eV at most). Cells of twice the size moved 15 solution energies by 0.05 eV on average (1.4% of their size, and 0.19 eV at most). VASP in our DFT code's place moved 9 solution energies by 0.01 eV on average (0.3% of their size, and 0.03 eV at most).", "host": {"name": "Ag", "structure": "face-centred cubic", "space_group": "Fm-3m (225)", "r²SCAN lattice constants, Å": [4.105, 4.105, 4.105], "r²SCAN bulk modulus, GPa": 104, "supercell": "108 sites, at least 12.31 Å from their images"}, "sites": {"on the Ag site": {"solution energy, eV": {"r²SCAN": -0.2, "PBEsol": -0.35, "RPBE": -0.12, "optB86b-vdW": -0.25}, "agreement": "r²SCAN, PBEsol, RPBE and optB86b-vdW put it from -0.35 to -0.12 eV, a spread of 115% of r²SCAN's value.", "in r²SCAN": {"guest's nearest atoms' distances, Å": {"Ag": [2.92, 2.92, 2.92, 2.92, 2.92, 2.92, 2.92, 2.92, 2.92, 2.92, 2.92, 2.92]}, "guest's Bader charge, e": 0.33, "guest's Bader volume, Å³": 17.1, "guest's moment, μB": 0.0, "relaxation volume, Å³": 2.5, "those distances in the perfect crystal, Å": {"Ag": [2.9, 2.9, 2.9, 2.9, 2.9, 2.9, 2.9, 2.9, 2.9, 2.9, 2.9, 2.9]}, "guest's distance from the site, Å": 0.0, "largest move of a host atom, Å": 0.02, "strain energy of the fixed cell, eV": 0.0, "atoms around the guest (x y z from it, Å)": "Ag 0.00 2.06 2.06; Ag 0.00 2.06 -2.06; Ag 0.00 -2.06 -2.06; Ag -2.07 0.00 2.06; Ag 2.06 -2.06 0.00; Ag -2.06 -2.06 0.00; Ag 0.00 -2.07 2.06; Ag -2.07 0.00 -2.06; Ag 2.06 0.00 -2.07; Ag 2.06 2.06 0.00; Ag 2.06 0.00 2.06; Ag -2.07 2.06 0.00"}}}, "compared": {"each route's highest saddle over the guest on its lowest site, eV": {"by vacancies": {"r²SCAN": 1.4, "PBEsol": 1.69, "RPBE": 1.11, "optB86b-vdW": 1.56}}}, "run_times": ["r²SCAN relaxation of the perfect supercell, in our DFT code (108 atoms): 87 s on 16 vCPUs (AMD EPYC).", "r²SCAN single points at the full cutoff, on the fine mesh with a search for lower electronic states, and on the coarse mesh, in our DFT code, 2 runs (108 atoms): 38 to 44 s each on one H100.", "single points in PBEsol, RPBE, optB86b-vdW, in our DFT code, 2 runs (108 atoms): 10 to 12 s each on one H100.", "relaxations of a reference crystal or molecule in each functional, in our DFT code, 4 runs (1 to 2 atoms): 12 to 22 s each on 8 vCPUs (AMD EPYC, Intel Xeon, Intel Xeon 6975P-C, Intel Xeon Platinum 8488C).", "a search for single sites' forms with the learned potential PET-MAD-S 1.6, which only proposes structures (108 atoms): 181 s on 4 vCPUs (AMD EPYC).", "r²SCAN relaxations of one site, in our DFT code (108 atoms): 109 s on 8 vCPUs (AMD EPYC 9755)."]}